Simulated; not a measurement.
{"property": "binding energies and charge levels of a defect pair", "host": "hafnon, HfSiO₄", "formula": "HfSiO4", "space_group": "I4_1/amd", "defect": "Ti on a site of Hf next to an interstitial H", "symbol": "Ti_Hf–H_i", "method": "The defects' values and the gaps are calculated by DFT, and not measured. The main ones are the hybrid HSE06's, with PBE0's and r²SCAN's beside them where those were obtained. The program is the DFT code, a plane-wave PAW code, at 420 eV, with one mean-value k-point in each supercell. In every functional the cell is held at r²SCAN's lattice, and the host's sites and the distances between them are r²SCAN's. At each charge r²SCAN relaxed many starts in the small cell (sites, bonds made or broken, spins and random moves), and the best of those in the main cell. HSE06 then relaxed the best few at the charges that might be stable, with further starts where a carrier might settle on one atom. PBE0, whose gap is wider, relaxed HSE06's lowest states again. Charged cells have Kumagai and Oba's correction (Phys. Rev. B 89, 195205), by our own code, with the static permittivity. Band edges are the perfect crystal's in the same functional, a hybrid's from a coarse mesh plus r²SCAN's change to a fine one, and they aren't shifted to the measured gap. As a check of the size, r²SCAN's lowest structures were relaxed again in the large cell. There is no spin–orbit coupling, dispersion term or vibrational energy. Each run's spin is collinear and fixed. Open shells with no net spin were tried only on dangling bonds in a covalent crystal, or where some moments had turned over by themselves. Holes on separate anions were mostly tried only with parallel spins, so their net spin is undecided.", "known_error": "Against 60 measured levels of pairs, most of them in Si and none a deep one in an oxide, this method's HSE06 missed by 0.09 eV on average and by at most 0.42, so close levels or spins may be in the wrong order, and 14 of the 60 came out metastable or at or beyond a band's edge. Against 18 measured binding energies HSE06 missed by 0.21 eV on average and by at most 0.74, nearly always binding too strongly. Other functionals' values weren't checked against measurements. Levels in wide-gap oxides and nitrides are probably less sure, since they move with the share of exact exchange. The large cell moved about 95% of r²SCAN's levels and bindings by 0.09 eV or less, though it tends to move a layered host's further. Searching 61 defects again, with three times the random moves, found a lower state in HSE06 for 5 of them, by 0.2 to 0.5 eV, and at 7 of 183 stable charges.", "definitions": "The two parts are nearest neighbours of their kinds of site, and an interstitial lies beside its partner or on an atom beside it. A binding energy is the separate parts' energy less the pair's, so it's positive where they attract. At a fixed charge the parts share it in the cheapest way that their counted states allow, which may leave a hole (h⁺) or an electron (e⁻) to the crystal. At a given Fermi level each has its own stable charge, and electrons come and go at that level. A neutral defect is the lowest of its neutral state and its charged ones with their carriers given to the crystal, at the band's edge or self-trapped. Each charge has the lowest sites, shape and spin that were found for it, so a level may join states on unlike sites. Levels are thermodynamic. Stable charges, structures and unlabelled values are HSE06's. A level at or just beyond an edge is of a localised state, and may lie inside the real gap, above all where HSE06's is too narrow. Another functional's values are for the same charges, from its own valence band, and may lie outside its own gap. They're left out where no such state was obtained in it, or its lowest isn't counted. A state isn't counted if a carrier has over 30% of its weight spread on the far half of the atoms, so shallow, hydrogen-like levels are missing, and such a donor or acceptor shows as charged across the gap. Nor is one in which the host breaks down at an extreme charge, by joining its anions with more holes than the parts bring or by further atoms leaving their sites, though most that have a milder charge's shape do count, as do most pairs with v_O at +2. Such states weren't searched in full. A state's energy is its cell's less the perfect cell's, with its electrons exchanged at the valence band's top and no reservoir for its atoms. Its nearest atoms are in Å from its middle. An atom's moment is the spin in its share of the cell, which can be a neighbour's dangling bond's. A small v is a vacancy.", "notes_with_values_in_HSE06_unless_they_name_another_method": ["Some of these results are doubtful; see the notes after them."], "band_gap_eV": {"HSE06": 7.24, "PBE0": 8.02, "r2SCAN": 6.0}, "binding_energies": {"at_fixed_charge": [{"reaction": "Ti_Hf(0) + H_i(+1) → Ti_Hf–H_i(+1)", "binding_eV": {"HSE06": 0.25, "PBE0": 0.25, "r2SCAN": 0.24, "r2SCAN_in_the_large_cell": 0.24}}, {"reaction": "Ti_Hf(-1) + H_i(+1) → Ti_Hf–H_i(0)", "binding_eV": {"HSE06": 0.71, "PBE0": 0.71, "r2SCAN": 0.71, "r2SCAN_in_the_large_cell": 0.71}}, {"reaction": "Ti_Hf(-1) + H_i(-1) → Ti_Hf–H_i(-2)", "binding_eV": {"HSE06": -0.29, "PBE0": -0.29, "r2SCAN": -0.27, "r2SCAN_in_the_large_cell": -0.28}}, {"reaction": "Ti_Hf(-2) + H_i(-1) → Ti_Hf–H_i(-3)", "binding_eV": {"HSE06": -0.46, "PBE0": -0.46, "r2SCAN": -0.43, "r2SCAN_in_the_large_cell": -0.44}}], "by_fermi_level_in_HSE06": [{"fermi_level": "the valence band's top", "reaction": "Ti_Hf(+1) + H_i(+1) + e⁻ → Ti_Hf–H_i(+1)", "binding_eV": {"HSE06": 0.15}}, {"fermi_level": "mid-gap", "reaction": "Ti_Hf(0) + H_i(+1) + e⁻ → Ti_Hf–H_i(0)", "binding_eV": {"HSE06": 0.54}}, {"fermi_level": "the conduction band's bottom", "reaction": "Ti_Hf(-2) + H_i(-1) → Ti_Hf–H_i(-3)", "binding_eV": {"HSE06": -0.46}}], "between_neutral_defects_in_HSE06": {"binding_eV": {"HSE06": 3.02}, "with_their_carriers_in_the_crystal": []}}, "stable_charges_in_HSE06": [1, 0, -2, -3], "charge_transition_levels": [{"transition": "(+1/0)", "above_valence_band_eV": {"HSE06": 3.33, "PBE0": 3.71, "r2SCAN": 2.95, "r2SCAN_in_the_large_cell": 2.95}, "below_conduction_band_in_HSE06_eV": 3.91}, {"transition": "(0/-2)", "above_valence_band_eV": {"HSE06": 5.24, "PBE0": 5.64, "r2SCAN": 4.35, "r2SCAN_in_the_large_cell": 4.36}, "below_conduction_band_in_HSE06_eV": 2.0}, {"transition": "(-2/-3)", "above_valence_band_eV": {"HSE06": 6.54, "PBE0": 6.94, "r2SCAN": 5.75, "r2SCAN_in_the_large_cell": 5.75}, "below_conduction_band_in_HSE06_eV": 0.7}], "levels_of_metastable_charges_between": [{"transition": "(0/-1)", "above_valence_band_eV": {"HSE06": 5.78, "r2SCAN": 4.79}, "below_conduction_band_in_HSE06_eV": 1.46}, {"transition": "(-1/-2)", "above_valence_band_eV": {"HSE06": 4.71, "r2SCAN": 3.91}, "below_conduction_band_in_HSE06_eV": 2.53}], "parts_alone": {"Ti_Hf": {"stable_charges_in_HSE06": [1, 0, -1, -2], "charge_transition_levels": [{"transition": "(+1/0)", "above_valence_band_eV": {"HSE06": 0.1, "PBE0": 0.48}, "below_conduction_band_in_HSE06_eV": 7.14}, {"transition": "(0/-1)", "above_valence_band_eV": {"HSE06": 3.79, "PBE0": 4.17, "r2SCAN": 3.42, "r2SCAN_in_the_large_cell": 3.42}, "below_conduction_band_in_HSE06_eV": 3.45}, {"transition": "(-1/-2)", "above_valence_band_eV": {"HSE06": 6.37, "PBE0": 6.77, "r2SCAN": 5.59, "r2SCAN_in_the_large_cell": 5.59}, "below_conduction_band_in_HSE06_eV": 0.87}]}, "H_i": {"stable_charges_in_HSE06": [1, -1], "charge_transition_levels": [{"transition": "(+1/-1)", "above_valence_band_eV": {"HSE06": 4.74, "PBE0": 5.14, "r2SCAN": 3.86, "r2SCAN_in_the_large_cell": 3.86}, "below_conduction_band_in_HSE06_eV": 2.5}], "levels_of_metastable_charges_between": [{"transition": "(+1/0)", "above_valence_band_eV": {"HSE06": 6.1, "r2SCAN": 5.11}, "below_conduction_band_in_HSE06_eV": 1.14}, {"transition": "(0/-1)", "above_valence_band_eV": {"HSE06": 3.39, "r2SCAN": 2.61}, "below_conduction_band_in_HSE06_eV": 3.86}]}}, "states": [{"method": "HSE06", "charge": 2, "stable_for_fermi_levels_eV": null, "net_spin_μB": 1, "structure": "One Ti lies 0.30 Å from an 8-fold site of Hf, with 8 O at 1.85 to 2.38 Å. One H lies between the sites, with 1 O at 0.98 Å. Those two atoms are 2.52 Å apart. Its largest moments, in μB, are 0.49 on O and 0.45 on O.", "energy_eV": {"HSE06": 13206.567}, "of_which_Kumagai_Oba_correction_eV": 0.306}, {"method": "HSE06", "charge": 1, "stable_for_fermi_levels_eV": [0.0, 3.33], "net_spin_μB": 0, "structure": "One Ti lies on an 8-fold site of Hf, with 8 O at 1.89 to 2.34 Å. One H lies between the sites, with 1 O at 0.98 Å. Those two atoms are 2.48 Å apart.", "energy_eV": {"HSE06": 13206.442}, "of_which_Kumagai_Oba_correction_eV": 0.027, "nearest_atoms": ["Ti -1.03 -0.62 -0.29", "H 1.03 0.62 0.29", "O 1.20 -0.34 0.25", "O -2.87 -0.59 0.14", "O -0.84 -2.56 -0.70", "O 1.25 2.57 0.77", "O -0.84 1.38 -0.70", "O -2.02 -0.60 -2.13", "Si 2.55 -0.58 1.27", "O -0.85 -1.76 1.55", "O -0.88 0.62 1.59", "O 0.40 -0.59 -2.13", "O 2.49 1.48 -1.36", "O 2.54 0.63 2.32", "Si 2.48 2.70 -0.29", "Hf 2.49 -0.58 -1.84", "O 3.65 -0.61 0.11", "Si -0.80 -0.59 -3.22", "Hf -0.86 2.70 1.21"], "next_state_found": {"method": "HSE06", "higher_by_eV": {"HSE06": 0.07}, "net_spin_μB": 0, "structure": "One H lies between the sites, with 1 O at 0.99 Å. One Ti lies on an 8-fold site of Hf, with 8 O at 1.94 to 2.67 Å. Those two atoms are 3.03 Å apart."}}, {"method": "HSE06", "charge": 0, "stable_for_fermi_levels_eV": [3.33, 5.24], "net_spin_μB": 1, "structure": "One Ti lies on an 8-fold site of Hf, with 8 O at 2.03 to 2.32 Å and 1 H at 2.42 Å. One H lies between the sites, with 1 O at 0.98 Å. Those two atoms are 2.42 Å apart. Its largest moments, in μB, are 0.91 on Ti.", "energy_eV": {"HSE06": 13209.776}, "of_which_Kumagai_Oba_correction_eV": 0, "nearest_atoms": ["Ti -1.00 -0.62 -0.29", "H 1.00 0.62 0.29", "O 1.20 -0.34 0.25", "O -2.98 -0.59 0.13", "O 1.23 2.60 0.78", "O -0.87 -2.67 -0.68", "O -0.85 1.48 -0.68", "O -2.06 -0.60 -2.17", "Si 2.53 -0.57 1.27", "O -0.87 -1.79 1.62", "O -0.89 0.65 1.64", "O 0.38 -0.59 -2.16", "O 2.46 1.49 -1.36", "O 2.52 0.64 2.33", "Si 2.46 2.71 -0.28", "Hf 2.45 -0.58 -1.84", "O 3.64 -0.61 0.12", "Hf -0.88 2.69 1.20", "Si -0.83 -0.59 -3.23"], "next_state_found": {"method": "HSE06", "higher_by_eV": {"HSE06": 0.04}, "net_spin_μB": 1, "structure": "One Ti lies on an 8-fold site of Hf, with 7 O at 2.00 to 2.39 Å and 1 H at 2.40 Å. One H lies between the sites, with 1 O at 0.99 Å. Those two atoms are 2.40 Å apart. Its largest moments, in μB, are 0.91 on Ti."}}, {"method": "HSE06", "charge": -1, "stable_for_fermi_levels_eV": null, "net_spin_μB": 2, "structure": "One Ti lies on an 8-fold site of Hf, with 8 O at 2.04 to 2.68 Å and 1 H at 2.32 Å. One H lies between the sites, with 1 O at 0.98 Å. Those two atoms are 2.32 Å apart. Its largest moments, in μB, are 1.71 on Ti.", "energy_eV": {"HSE06": 13215.551}, "of_which_Kumagai_Oba_correction_eV": 0.237}, {"method": "HSE06", "charge": -2, "stable_for_fermi_levels_eV": [5.24, 6.54], "net_spin_μB": 1, "structure": "One Ti lies on an 8-fold site of Hf, with 8 O at 2.11 to 2.32 Å. One H lies between the sites, with 2 Si at 1.59 to 1.60 Å. Those two atoms are 2.81 Å apart. Its largest moments, in μB, are 0.91 on Ti.", "energy_eV": {"HSE06": 13220.257}, "of_which_Kumagai_Oba_correction_eV": 0.723, "nearest_atoms": ["Ti -0.83 0.01 -1.14", "H 0.83 -0.01 1.14", "Si 2.27 0.01 0.44", "Si -0.62 0.01 1.81", "O 1.26 0.02 -0.86", "O 0.41 0.02 3.13", "O -2.90 0.01 -0.73", "O -0.80 2.09 -1.53", "O -0.80 -2.07 -1.53", "O 2.61 -1.23 1.51", "O -0.94 -1.24 0.80", "O 2.59 1.25 1.51", "O -0.93 1.26 0.80", "O -2.03 0.01 -3.04", "O 0.42 0.01 -3.08", "Hf 2.51 0.01 3.40", "Si -0.81 0.01 -4.10"], "next_state_found": {"method": "HSE06", "higher_by_eV": {"HSE06": 0.05}, "net_spin_μB": 1, "structure": "One H lies between the sites, with 2 Si at 1.56 to 1.63 Å. One Ti lies on an 8-fold site of Hf, with 7 O at 2.05 to 2.53 Å. Those two atoms are 2.91 Å apart. Its largest moments, in μB, are 0.92 on Ti."}}, {"method": "HSE06", "charge": -3, "stable_for_fermi_levels_eV": [6.54, 7.24], "net_spin_μB": 2, "structure": "One Ti lies on an 8-fold site of Hf, with 7 O at 2.10 to 2.37 Å and 1 H at 2.67 Å. One H lies between the sites, with 2 Si at 1.62 Å. Those two atoms are 2.67 Å apart. Its largest moments, in μB, are 1.73 on Ti.", "energy_eV": {"HSE06": 13226.799}, "of_which_Kumagai_Oba_correction_eV": 1.499, "nearest_atoms": ["Ti -0.85 0.00 -1.03", "H 0.85 0.00 1.03", "Si 2.32 0.00 0.38", "Si -0.58 0.00 1.81", "O 1.37 0.00 -0.96", "O 0.48 0.00 3.09", "O -2.93 0.00 -0.77", "O -0.72 2.13 -1.53", "O -0.72 -2.13 -1.53", "O -0.91 -1.31 0.90", "O -0.91 1.31 0.90", "O 2.64 -1.23 1.46", "O 2.64 1.23 1.46", "O -1.95 0.00 -3.12", "O 0.65 0.00 -3.38", "Hf 2.57 0.00 3.35"]}, {"method": "HSE06", "charge": -4, "stable_for_fermi_levels_eV": null, "net_spin_μB": 1, "structure": "One Ti lies on an 8-fold site of Hf, with 7 O at 2.01 to 2.35 Å. One H lies between the sites, with 2 Si at 1.59 to 1.63 Å. Those two atoms are 2.65 Å apart. Of the host's other atoms, these have drawn together: Si–Si from 3.61 to 2.31 Å. Of the host's other atoms, these have drawn apart: Si–O from 1.62 to 2.68 Å. Its largest moments, in μB, are 0.91 on Ti.", "energy_eV": {"HSE06": 13234.721}, "of_which_Kumagai_Oba_correction_eV": 2.272}, {"method": "HSE06", "charge": -5, "stable_for_fermi_levels_eV": null, "net_spin_μB": 2, "structure": "One Ti lies on an 8-fold site of Hf, with 7 O at 2.08 to 2.38 Å and 1 H at 2.63 Å. One H lies between the sites, with 2 Si at 1.61 to 1.64 Å. Those two atoms are 2.63 Å apart. Of the host's other atoms, these have drawn together: Si–Si from 3.61 to 2.32 Å. Of the host's other atoms, these have drawn apart: Si–O from 1.62 to 2.71 Å. Its largest moments, in μB, are 1.71 on Ti.", "energy_eV": {"HSE06": 13241.609}, "of_which_Kumagai_Oba_correction_eV": 3.454}], "search": {"charges_tried": [-7, -6, -5, -4, -3, -2, -1, 0, 1, 2, 3], "r2SCAN_relaxations_in_the_small_cell": 706, "r2SCAN_relaxations_in_the_main_cell": 67, "HSE06_relaxations": 28}, "host_crystal": {"lattice": "relaxed in r²SCAN", "primitive_cell_Å": ["3.2908 3.2908 2.9857", "-3.2908 -3.2908 2.9857", "3.2908 -3.2908 -2.9857"], "atoms_Å": ["Hf 0.0000 -1.6454 0.7464", "Hf 3.2908 -1.6454 2.2393", "Si 3.2908 -1.6454 -0.7464", "Si 0.0000 -1.6454 3.7321", "O 3.2908 -2.8605 -1.8219", "O 0.0000 -0.4302 4.8076", "O 1.2151 -1.6454 2.6566", "O 2.0756 -1.6454 0.3291", "O 0.0000 -3.7210 1.1637", "O 3.2908 0.4302 1.8219", "O -1.2151 -1.6454 2.6566", "O 4.5059 -1.6454 0.3291"], "static_permittivity_in_r2SCAN_xx_yy_zz": [11.6, 11.6, 11.6], "supercells": {"small": {"atoms": 96, "nearest_image_Å": 11.1}, "main": {"atoms": 180, "nearest_image_Å": 13.7, "matrix": [[3, 1, 1], [-1, 0, 2], [-2, -3, -2]], "k_point": [0.23, -0.23, 0.25]}, "large": {"atoms": 360, "nearest_image_Å": 15.9}}}, "notes_on_the_results": {"notes_with_values_in_HSE06_unless_they_name_another_method": ["H_i(-3) has a state in which atoms of the host have left their sites to take the further electrons, which isn't counted. It would lie under the more positive charges for a Fermi level above 6.92 eV."]}, "run_times": ["search of many r²SCAN relaxations, four at a time, in the small cell, 14 runs (96 to 97 atoms): 1,250 to 7,368 s each on 16 vCPUs (AMD EPYC).", "r²SCAN relaxation, in the main cell, 68 runs: 76 to 968 s each on 8 vCPUs (AMD EPYC, Intel Xeon).", "HSE06 band edges, in the primitive cell (12 atoms): 20 s on 32 vCPUs (AMD EPYC).", "r²SCAN band edges, in the primitive cell, 2 runs (12 atoms): 6 to 15 s each on 32 vCPUs (AMD EPYC).", "HSE06 relaxation, in the main cell, 29 runs: 7 to 67 s each on one H100.", "r²SCAN relaxation, in the large cell, 6 runs: 5 to 20 s each on one H100.", "PBE0 relaxation, in the main cell, 7 runs: 7 to 18 s each on one H100.", "PBE0 band edges, in the primitive cell (12 atoms): 15 s on 32 vCPUs (AMD EPYC)."]}